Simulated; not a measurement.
{"formula": "Rb4In2S5", "space_group": "P-1", "property": "band gap", "method": {"name": "HSE06, without phonons or spin–orbit coupling, but for the values that name the coupling", "program": "dft", "known_error": "In our tests on 150 semiconductors to which it gave 1 to 4 eV, HSE06 missed the measured gap by 0.3 eV on average, and was up to about 1 eV too narrow in ionic ones."}, "structure": {"cell": {"a": 7.529, "b": 9.31, "c": 10.845, "alpha": 73, "beta": 70.46, "gamma": 85.87}, "sites": [["Rb", "2i", 0.0059, 0.2891, 0.4136], ["Rb", "2i", 0.0399, 0.6845, 0.0479], ["Rb", "2i", 0.27, 0.9716, 0.1616], ["Rb", "2i", 0.3813, 0.3204, 0.5887], ["In", "2i", 0.3761, 0.9078, 0.6714], ["In", "2i", 0.4698, 0.5041, 0.159], ["S", "2i", 0.2279, 0.0221, 0.8498], ["S", "2i", 0.2397, 0.6102, 0.3197], ["S", "2i", 0.2847, 0.0196, 0.4588], ["S", "2i", 0.3002, 0.6319, 0.7325], ["S", "2i", 0.3251, 0.3407, 0.0694]], "relaxed_in": "r²SCAN+rVV10", "starting_structure": "a calculated one from the Materials Project"}, "values": {"band_gap_eV": 3.15, "gap_type": "direct", "valence_top_at": "Γ", "conduction_bottom_at": "Γ", "least_direct_gap_eV": 3.15, "band_gap_with_spin_orbit_eV": 3.15}, "ground_state": {"method": "r²SCAN+rVV10", "program": "dft", "energy_above_hull_meV_per_atom": 1, "band_gap_eV": 2.55, "magnetic_order": "none"}, "notes_on_the_results": {"notes": ["Spin–orbit coupling doesn't change the gap in r²SCAN on this structure, and so is taken not to change HSE06's."]}, "run_times": {"this_property": ["HSE06 single point with band energies (22 atoms, 18 k-points, bands at 6 k-points): 27 s on 32 vCPUs (AMD EPYC).", "r²SCAN single point (22 atoms, 18 k-points): 23 s on 4 vCPUs (AMD EPYC).", "r²SCAN single point (22 atoms, 60 k-points): 22 s on 16 vCPUs (AMD EPYC).", "r²SCAN single point with band energies, 2 runs (22 atoms, 18 k-points): 10 s (bands at 7 k-points) and 22 s (bands at 76 k-points) on 16 vCPUs (AMD EPYC).", "r²SCAN+SOC single point with band energies (22 atoms, 18 k-points, with a search for the band edges over many further k-points): 40 s on 16 vCPUs (AMD EPYC).", "Together these used 41 vCPU-minutes.", "Of these, the runs added for a study of the band edges with spin–orbit coupling (methods run: r²SCAN, r²SCAN+SOC) used 27 vCPU-minutes.", "A calculation may also rest on runs that weren't added for it."]}}